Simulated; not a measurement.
{"formula": "ErAgP2Se6", "space_group": "P-31c", "property": "refractive index and optical absorption", "method": {"name": "r²SCAN+rVV10 by independent particles, moved to HSE06's gap, without excitons, local fields, phonons or spin–orbit coupling", "program": "our DFT code", "known_error": "We have no test with 4f electrons held in the core, and in our tests on 54 other crystals with direct gaps over 1.2 eV, it missed the refractive index measured below the gap by 3% on average."}, "notes": ["Local fields would lower the index and the absorption most for light polarised perpendicular to its layers. In our tests on four layered semiconductors, that index less the one within the layers was 0.2 to 0.6 too high, so a large birefringence may be half the real one, and a small one many times too small or of the wrong sign. The 4f electrons of Er are held in the core, so every transition from or to them is missing, and the real crystal can absorb light below these onsets.", "The onsets share the error of HSE06's gap. In our tests on 80 compounds of Cu or Ag, HSE06 missed the measured gap by 0.35 eV on average, and was usually too narrow.", "Coordinates of k are in the reciprocal axes of the conventional cell.", "The remaining notes are on the crystal's structure and ground state.", "Er is calculated as trivalent, with its 4f electrons held in the core, so their moment and levels are left out. Its PAW file is pslibrary's, regenerated with an added f projector that was set by agreement with VASP.", "r²SCAN+rVV10 puts Cu's and Ag's filled d levels too high, so such a compound's gap is typically 0.6 to 1.1 eV too narrow, and can close."], "values": {"refractive_index_at_long_wavelengths": 2.66, "electronic_permittivity": 7.1, "refractive_index_at_589_nm": 2.91, "refractive_index_at_589_nm_by_polarisation": {"across c": 3.03, "along c": 2.66}, "birefringence_at_long_wavelengths": 0.29, "birefringence_at_589_nm": 0.375, "abbe_number": null, "onset_of_direct_absorption_at_1_per_μm_eV": 2.63, "onset_above_band_gap_eV": 0.16, "onset_of_direct_absorption_at_10_per_μm_eV": 2.98, "direct_absorption_at_589_nm_per_μm": 0, "efficiency_of_an_ideal_solar_cell_0.5_μm_thick_by_direct_absorption_percent": 9.5}, "structure": {"cell": {"a": 6.567, "c": 13.478}, "sites": [["Ag", "2c", "1/3", "2/3", 0.25], ["Er", "2a", 0, 0, 0.25], ["P", "4f", "1/3", "2/3", 0.6663], ["Se", "12i", 0.0199, 0.3438, 0.6175]], "relaxed_in": "r²SCAN+rVV10", "starting_structure": "a calculated one from the Materials Project"}, "ground_state": {"method": "r²SCAN+rVV10", "program": "our DFT code", "energy_above_hull_meV_per_atom": 0, "magnetic_order_without_4f_moments": "none"}, "notes_on_the_results": {"notes": ["Every transition is moved up by 0.59 eV, which makes the least direct gap 2.59 eV, as in HSE06. The band gap in HSE06 is 2.47 eV, and without phonons nothing is absorbed between the two.", "The transition across r²SCAN+rVV10's least direct gap, at a point near k = (0.29, 0.29, 0), is weak: its Kane energy 2|p|²/m is 0.04 eV, as a mean over polarisations (0.06 across c and 0.00 along c). The first transition at that point whose mean Kane energy is 1 eV or more lies 1.24 eV higher.", "The polarisations' onsets lie close together: their spread, from where one reaches 1 per μm to where all do, is 0.02 eV.", "Up to 10 eV, the mean ε₂, smoothed by 0.1 eV, has 5 peaks, of which the lowest in energy and the most prominent are 4.3 at 3.3 eV, 11 at 4.0 eV, 8.8 at 4.8 eV and 9.1 at 7.5 eV.", "The mean index rises by 0.2974 from 656 to 486 nm, for an Abbe number of 6.4, which doesn't count, since the crystal absorbs at or near those wavelengths.", "Sunlight (AM1.5G) offers 6.6 mA/cm² above the band gap of 2.47 eV, of which a film 500 nm thick on a mirror, with no reflection at its front, absorbs 4.8 by direct transitions. With only the radiative loss of a perfect absorber with that gap, a film's efficiency would be 9.5%."]}, "run_times": {"this_property": ["Our DFT code, HSE06 single point with band energies (20 atoms, 32 k-points, bands at 4 k-points): 5.0 min on 16 vCPUs (AMD EPYC).", "Our DFT code, r²SCAN+rVV10 single point with independent-particle optics (20 atoms, 48 k-points, 238 bands, k·p interpolation between the k-points): 1.9 min on 4 vCPUs (AMD EPYC).", "Our DFT code, r²SCAN+rVV10 single point with independent-particle optics (20 atoms, 48 k-points, 1 k-point for the optics, 45 empty bands): 67 s on 4 vCPUs (AMD EPYC).", "Together these used 92 vCPU-minutes."]}}